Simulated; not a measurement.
{"formula": "Zr6NiRu5", "space_group": "Immm", "property": "Bader charges", "method": {"name": "r²SCAN, with Bader's analysis of the density", "program": "our DFT code", "known_error": "In our tests on over 100 crystals, our DFT code's and VASP's mean charges of an element differed by 0.01 e in the median, and by about 0.3 e at most, in perchlorates, where our DFT code's match a calculation with all the electrons."}, "notes": ["Sites are numbered by element in the order of the structure's list, and are given only where an element's atoms differ by 0.05 e or more.", "A Bader charge is not an oxidation state: in a salt it's usually smaller, and in an alloy it also counts how the atoms share the space.", "Our own script averages the atoms' charges, and gives any maximum of the density on a bond between two like atoms of a non-metal or metalloid to those atoms.", "Electrons between the atoms, as in an electride, count as an atom's unless the density has a maximum there.", "The remaining notes are on the crystal's structure and ground state.", "r²SCAN can give a metal moments that are too large, or that the real one lacks, and can choose the wrong order."], "structure": {"cell": {"a": 4.602, "b": 6.505, "c": 13.808}, "sites": [["Zr", "4g", 0, 0.249, 0], ["Zr", "8l", 0, 0.2507, 0.3339], ["Ni", "2b", 0, 0.5, 0.5], ["Ru", "2c", 0.5, 0.5, 0], ["Ru", "4i", 0, 0, 0.1666], ["Ru", "4j", 0.5, 0, 0.3335]], "relaxed_in": "r²SCAN", "starting_structure": "a calculated one from the Alexandria database"}, "values": {"mean_charges_e": {"Zr": 1.53, "Ni": -1.02, "Ru": -1.63}, "charges_of_unlike_sites_e": {"Ru1": -1.68, "Ru2": -1.69, "Ru3": -1.53}, "mean_basin_volumes_Å3": {"Zr": 13.3, "Ni": 17.1, "Ru": 21.9}}, "ground_state": {"method": "r²SCAN", "program": "our DFT code", "energy_above_hull_meV_per_atom": 40, "magnetic_order": "antiferromagnetic"}, "run_times": {"this_property": ["Our DFT code, r²SCAN single point with Bader charges (24 atoms, 288 k-points, spin-polarised): 3.1 min on 16 vCPUs (Intel Xeon)."]}}